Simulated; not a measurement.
{"formula": "CsPbI3", "space_group": "Pnma", "property": "relaxed structure and ground state", "method": {"name": "PBE+D3", "program": "dft", "in_general": "The crystal is relaxed with density functional theory in a plane-wave PAW code, using PBE+D3, with spin. That is PBE, a GGA functional, with the D3(BJ) correction for dispersion forces. DFT starts from a learned potential's guess (PET-MAD or PET-OMat) where that lies near the starting structure, and from the starting structure too where the guess goes far. A few collinear magnetic orders are tried wherever a moment survives, and the relaxation keeps the starting symmetry unless such an order lowers it. All this is at 0 K, for perfectly ordered crystals, without zero-point energy, spin–orbit coupling or a Hubbard U.", "caveats": ["Spin–orbit coupling, which is left out, may narrow this gap. In our tests on 186 insulators with lead, pooled over methods from PBE and r²SCAN to hybrids and G₀W₀, it took 0.3 eV off the gap in the median, and up to 1.4.", "Two forms have this group. This is the yellow one, and the black perovskite is calculated apart."]}, "values": {"volume_Å3_per_atom": 44.58, "density_g_per_cm3": 5.37, "formation_energy_eV_per_atom": -1.045, "band_gap_eV": 2.49, "least_direct_gap_eV": 2.52, "magnetic_order": "none"}, "structure": {"cell": {"a": 10.469, "b": 4.785, "c": 17.799}, "sites": [["Cs", "4c", 0.0815, 0.25, 0.1718], ["Pb", "4c", 0.3399, 0.25, 0.9389], ["I", "4c", 0.2011, 0.25, 0.785], ["I", "4c", 0.3391, 0.25, 0.5017], ["I", "4c", 0.4655, 0.25, 0.1131]], "relaxed_in": "PBE+D3", "starting_structure": "a measured one from the Crystallography Open Database", "before_relaxation": {"space_group": "Pnma", "cell": {"a": 10.45, "b": 4.796, "c": 17.76}, "sites": [["Cs", "4c", 0.0843, 0.25, 0.1709], ["Pb", "4c", 0.3397, 0.25, 0.938], ["I", "4c", 0.2009, 0.25, 0.7872], ["I", "4c", 0.3367, 0.25, 0.5016], ["I", "4c", 0.4681, 0.25, 0.1145]]}}, "measured": ["Measured at 295 K: a = 10.450 Å, b = 4.796 Å and c = 17.760 Å (Straus et al., Journal of the American Chemical Society, 2019; COD 4127358). The relaxed volume is 0.2% larger. In the measured cell, the relaxed fractional coordinates put every atom within 0.04 Å of its measured place."], "notes_on_the_results": {"notes": ["Relaxed CsPbI₃: space group Pnma, 20 atoms in the primitive cell, 44.58 Å³ per atom, 5.37 g/cm³", "Neighbours: Cs has 9 I at 3.87 to 4.15 Å. Pb has 6 I at 3.10 to 3.37 Å [PbI₆ octahedron, angles 85 to 95°]. I1 has 1 Pb at 3.10 Å and 4 Cs (2 at 3.87 and 2 at 3.88 Å). I2 has 2 Pb at 3.24 Å (95° apart) and 3 Cs (2 at 3.95 and 1 at 4.00 Å). I3 has 3 Pb (2 at 3.28 and 1 at 3.37 Å) and 2 Cs at 4.02 and 4.15 Å.", "Formation energy: −1.045 eV per atom, from bcc Cs (space group Im-3m), fcc Pb (space group Fm-3m) and solid I₂ (space group Cmce).", "Magnetism: no moments survive from a start with parallel spins.", "Band gap (PBE+D3): 2.49 eV, indirect, from a point near k = (0, 0.17, 0) to the zone-boundary point k = (0.5, 0, 0.5). The least direct gap is 2.52 eV, at a point near k = (0.39, 0, 0). Spin–orbit coupling, which is left out, may narrow this gap. In our tests on 186 insulators with lead, pooled over methods from PBE and r²SCAN to hybrids and G₀W₀, it took 0.3 eV off the gap in the median, and up to 1.4. Here k is in the reciprocal axes of the conventional cell."]}, "run_times": {"this_calculation": ["PBE+D3 single point (20 atoms, 12 k-points, spin-polarised): 41 s on 4 vCPUs (AMD EPYC).", "PBE+D3 relaxation (20 atoms, 12 k-points, 6 steps): 42 s on 4 vCPUs (AMD EPYC).", "PBE+D3 relaxation (20 atoms, 48 k-points, 2 steps): 9 s on 16 vCPUs (AMD EPYC).", "PBE+D3 single point with band energies, 2 runs (20 atoms, 12 k-points): 16 s (bands at 37 k-points) and 19 s (bands at 24 k-points) on 16 vCPUs.", "PBE+D3 single point with band energies (20 atoms, 12 k-points, bands at 14 k-points): 26 s on 4 vCPUs (AMD EPYC).", "s-dftd3, D3 dispersion energies at several volumes (20 atoms): 1 s on 4 vCPUs (AMD EPYC).", "Together these used 19 vCPU-minutes."]}}